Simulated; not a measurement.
{"formula": "BeCr2Se4", "space_group": "Fd-3m", "property": "magnetic ground state among collinear orders", "method": {"name": "r²SCAN", "program": "dft", "known_error": "On insulators without a U in our tests, it told rightly whether a magnet has a net moment or is an antiferromagnet in 124 of 135, missed measured ordered moments by 0.4 μB on average, and gave an order to 9 of 22 that really have none. Its competing phases and elements may have used any of our builds. Put on one zero, their energies agreed within 0.13 meV per atom in nine of ten, but about one magnetic run in fifty ended in another state."}, "notes": ["The moments are spins alone, and a site's is that within a sphere whose radius is about 0.4 of its atom's shortest bond."], "caution": "Some of these results are doubtful; see the notes after them.", "structure": {"origin_choice": 2, "cell": {"a": 10.235}, "sites": [["Be", "8a", 0.125, 0.125, 0.125], ["Cr", "16d", 0.5, 0.5, 0.5], ["Se", "32e", 0.2532, 0.2532, 0.2532]], "relaxed_in": "r²SCAN", "starting_structure": "a calculated one, made by putting other elements into a structure from the Materials Project or the Crystallography Open Database and relaxing it with the learned potential PET-OMat"}, "values": {"magnetic_order": "antiferromagnetic", "kind_of_order_is_decided_in_this_method": true, "net_moment_μB_per_formula_unit": 0.0, "site_moments_μB": {"Cr": [2.85, -2.85], "Se": [0.07, -0.07, 0.02, -0.02]}, "list_of_orders": [{"order": "the ground state's order (spins opposed in 1/3 of the Cr–Cr pairs at 3.62 Å and 2/3 at 6.28 Å)", "energy_meV_per_magnetic_atom": -3.2}, {"order": "parallel spins", "energy_meV_per_magnetic_atom": 0}, {"order": "spins opposed in 2/3 of the Cr–Cr pairs at 3.62 Å and 1/3 at 6.28 Å", "energy_meV_per_magnetic_atom": 3.3}, {"order": "spins opposed in half of the Cr–Cr pairs at 3.62 Å and half at 6.28 Å", "energy_meV_per_magnetic_atom": 10.5}]}, "ground_state": {"method": "r²SCAN", "program": "dft", "energy_above_hull_meV_per_atom": 4}, "notes_on_the_results": {"notes": ["By their coarse meshes of k-points, the list's energies can be several meV off.", "Spins are opposed in 1/3 of the Cr–Cr pairs at 3.62 Å. The spins form (100) layers 2.6 Å apart, two up and two down.", "This is the lowest state found from six collinear starts. The list's distances and energies, per Cr, are from rougher runs with fewer k-points, on the structure relaxed from parallel spins. With the two compared states relaxed and with the full k-points, this state lies 5.9 meV per Cr below parallel spins. The list leaves out further states, from +13.9 up.", "In its magnetic order, a distortion shifts atoms by up to 0.02 Å, which is averaged out in the structure that is given.", "Without a U, the gap in r²SCAN of a compound with moments on an open d shell can be several times too narrow."]}}